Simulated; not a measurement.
{"formula": "TlBiP2S7", "space_group": "P2_1/c", "property": "band gap", "method": {"name": "HSE06, without phonons or spin–orbit coupling, but for the values that name the coupling", "program": "dft", "known_error": "In our tests on 56 compounds of Tl, Pb or Bi, HSE06 without spin–orbit coupling missed the measured gap by 0.5 eV on average, and was usually too wide."}, "notes": ["HSE06's band edges were sought on its k-mesh, at points where the ground state's bands lie at or near their edges, and where its own levels pointed to a narrower gap. So a place that symmetry doesn't fix is usually taken from those bands, and is only rough.", "The change that spin–orbit coupling makes to the gap is from HSE06 made self-consistent with it.", "HSE06's band edges weren't searched for again with the coupling, so its gap with that may really be narrower.", "In our tests on 16 gaps under 4 eV, HSE06 with the coupling was 0.2 eV narrower than measured on average, and it can be 1 eV narrower in an ionic crystal.", "Coordinates of k are in the reciprocal axes of the conventional cell."], "caution": "The crystal's structure or ground state is in some doubt; see the notes after the results.", "structure": {"cell": {"a": 9.602, "b": 12.521, "c": 9.184, "beta": 90.68}, "sites": [["Tl", "4e", 0.1166, 0.1868, 0.1168], ["Bi", "4e", 0.3433, 0.6374, 0.6304], ["P", "4e", 0.2226, 0.6054, 0.9836], ["P", "4e", 0.3208, 0.0356, 0.8011], ["S", "4e", 0.1169, 0.707, 0.1125], ["S", "4e", 0.126, 0.5558, 0.7969], ["S", "4e", 0.1707, 0.5308, 0.4278], ["S", "4e", 0.2464, 0.0475, 0.582], ["S", "4e", 0.3472, 0.1915, 0.848], ["S", "4e", 0.4069, 0.674, 0.9327], ["S", "4e", 0.4983, 0.5517, 0.3128]], "relaxed_in": "r²SCAN", "starting_structure": "a measured one from the Crystallography Open Database"}, "values": {"band_gap_eV": 3.01, "gap_type": "indirect", "valence_top_at": "zone-boundary point k = (0.5, 0, 0)", "conduction_bottom_at": "near k = (0.12, 0.08, 0.27)", "least_direct_gap_eV": 3.09, "least_direct_gap_at": "zone-boundary point k = (0.5, 0, 0)", "band_gap_with_spin_orbit_eV": 2.31, "gap_type_with_spin_orbit": "direct, or nearly so", "least_direct_gap_with_spin_orbit_eV": 2.31}, "ground_state": {"method": "r²SCAN", "program": "dft", "energy_above_hull_meV_per_atom": 0, "band_gap_eV": 2.49, "band_gap_with_spin_orbit_eV": 1.85, "magnetic_order": "none"}, "notes_on_the_results": {"notes": ["The remaining notes are on the crystal's structure and ground state.", "The ground state's band edges weren't searched for again with spin–orbit coupling, so its gap with that may be too wide."]}, "run_times": {"this_property": ["HSE06 single point with band energies, 2 runs (44 atoms, 4 k-points): 24 s (bands at 2 k-points) and 35 s (bands at 5 k-points) on 32 vCPUs (AMD EPYC).", "HSE06+SOC single point with band energies (44 atoms, 4 k-points, bands at 2 k-points): 2.3 min on 32 vCPUs (AMD EPYC).", "Together these used 1.7 vCPU-hours."]}}